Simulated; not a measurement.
{"formula": "Ca2MnO4", "space_group": "I4_1/acd", "property": "barrier to an ion's migration", "of": {"ion": "Ca", "charge": 2, "mechanism": "interstitial", "path": "the easiest"}, "method": {"name": "HSE06 in a supercell, on paths from nudged elastic bands in the learned potential PET-OMat", "program": "The DFT code, with UPET 0.3.1 and ASE 3.30 for the paths", "known_error": "In our tests on 21 barriers of charged defects in insulators, nearly all of them vacancies, HSE06 missed the measured one by 0.16 eV on average and was too low in 17, where r²SCAN missed by 0.13 eV; none of those tests was on a magnet."}, "notes": ["The barrier is the least energy, above the lowest form of one isolated interstitial, at which the hops that were found join into an endless path. The energy to make the interstitial, its binding to other defects, and zero-point motion are left out.", "The potential's own figures, the hops' lengths and the size corrections come from structures that the learned potential PET-OMat relaxed and DFT didn't. The potential was trained on PBE, and has no notion of charge.", "Each energy has its own size correction, for the strain between the defect and its periodic copies, which the potential finds in a cell of 224 atoms.", "HSE06 samples the supercell's whole zone with one special k-point.", "The search follows a limited number of forms and hops, and can miss a lower path.", "Fixed settings of the search for hops, unless a run says otherwise: BFGS relaxes the defect's forms to 0.015 eV/Å or for 150 steps, whichever comes first. Each hop is first relaxed halfway along, in up to 5 of the roomiest ways past the atoms in between. Only hops that may bear on a barrier, and a few more, get a band, by one of those ways. Another way gets one only if its middle lies below that band's top, so a lower way can be missed. A band starts with 5 to 9 images between its ends, and has springs of 1 eV/Å² and the improved tangent. FIRE moves it to 0.3 eV/Å or for 25 steps, and then, with its top image climbing and looser limits for the others, to 0.04 eV/Å or for 80 steps. A band that passes a resting place is split there. A top image that hasn't settled is then moved on its own, by BFGS. A hop is given up if its ends relax to other places, if over 0.12 eV/Å is left on its top image, or if an atom jumps over 2.2 Å between images. In a larger cell BFGS relaxes each form and saddle to 0.01 eV/Å or for 110 steps, with a saddle kept from moving along its unstable mode, or along its band if none is found. It counts as lost there if its fastest atom's distance to one of its 4 nearest neighbours changes by over 0.3 Å. Any band still running 120 minutes into the search is stopped, and so is any relaxation at 180 minutes.", "Fixed settings of the denser bands in PET-OMat: up to 12 hops that still have no saddle, and may decide the easiest path or the barrier that was asked for, get such bands from two starts, and keep the lower. Those have 7 to 35 images between their ends, whatever number the run has set, and springs of 5 eV/Å². FIRE moves them whole for up to 250 steps, and only then do their top images climb, by BFGS. They are given up 220 minutes into the search, and in this potential the search's other two limits on time are 180 minutes longer than usual.", "Fixed settings of DFT's correction of a hop: it takes up to 10 quasi-Newton steps, which start from the potential's force constants and move no atom over 0.2 Å. They end once the next is predicted to change the energy by under 0.02 eV, or 0.06 after the last that is allowed, and that change is added. A saddle whose first forces reach 0.15 eV/Å (rms) is also tested by a step off it, if any step is left. HSE06 takes its own such steps after the semilocal functional's, from that one's geometry and force constants wherever it has settled the cell.", "The remaining notes are on the crystal's structure and ground state.", "In our tests on oxides, the gap in r²SCAN with a U missed measured ones by 0.5 eV on average, and was about as often too wide as too narrow.", "r²SCAN+U can choose the wrong magnetic order, or give one to a crystal that really has none."], "caution": "Some of these results are doubtful; see the notes after them.", "structure": {"origin_choice": 2, "cell": {"a": 5.169, "c": 24.134}, "sites": [["Ca", "16d", 0, 0.25, 0.0507], ["Mn", "8a", 0, 0.25, 0.375], ["O", "16d", 0, 0.25, 0.2945], ["O", "16f", 0.2053, 0.4553, 0.125]], "relaxed_in": "r²SCAN+U (U = 1.7 eV on Mn)", "starting_structure": "a calculated one from the Materials Project"}, "values": {"barrier_eV": 0.39, "path_crosses_the_crystal": "along a, or along a like direction in a separate row", "hops_calculated_in_DFT": [{"between": "two like interstitial sites", "atoms_move_by_Å": [2.19, 2.19], "saddle_above_the_lowest_form_eV": 0.39}], "neighbours_of_the_ion_that_moves_farthest": {"at_the_limiting_saddle": "4 O at 2.15 to 2.28 Å, 2 more O at 2.57 Å and 2 Mn at 2.85 Å", "nearest_other_atom_there": "Ca at 2.48 Å", "nearest_O_there_had_they_not_moved": "1.90 to 2.35 Å"}, "size_correction_in_the_barrier_eV": -0.15, "by_the_learned_potential_alone": {"barrier_eV": 0.33, "energies_along_the_limiting_hop_without_size_correction_eV": [0.01, 0.12, 0.37, 0.47, 0.32, 0.11, 0.02], "limiting_hop_bows_by_Å": 0.2}}, "ground_state": {"method": "r²SCAN+U", "program": "dft", "energy_above_hull_meV_per_atom": 0, "magnetic_order": "antiferromagnetic"}, "notes_on_the_results": {"notes": ["The supercell has 112 atoms and repeats every 10.3 Å, with the crystal's lattice held. The interstitial is made by adding Ca²⁺, against a uniform background charge, so no polaron goes with it. The lattice is r²SCAN+U's, and HSE06's own could give another barrier. The potential has no notion of charge, so its own energies may be those of another charge.", "As the potential relaxes it, without DFT, the interstitial is at (0.25, 0.00, 0.00), with 6 O at 2.25 to 2.57 Å and 4 Ca at 2.71 to 2.74 Å.", "For comparison, r²SCAN+U by the DFT code puts the limiting saddle 0.36 eV above the same form of the interstitial, with the same correction for the cell's size, where HSE06 has 0.39.", "The supercell's net moment is 0.0 μB with the interstitial at rest, and 0.0 at the saddle. Each was started from one pattern of spins, and other states of the spins or orbitals, which weren't searched, could shift the barrier.", "On the interstitial as r²SCAN+U had relaxed it, HSE06 found forces of 0.14 eV/Å (rms), and took 1 step, which moved atoms by up to 0.03 Å. On the saddle as r²SCAN+U had relaxed it, HSE06 found forces of 0.14 eV/Å (rms), and took 1 step, which moved atoms by up to 0.03 Å.", "Of 31 candidate hops, the potential has a finished band for 15. The search dropped 7 of the 31 beforehand, for lying over about 5 eV halfway or for sliding to another resting place. With no correction for the cell's size, it has the limiting hop's top at 0.47 eV. The lowest hops that this calculation left to the potential are one in which 2 atoms move together, by 2.20 and 2.20 Å, with its top at 1.04 eV; one in which 2 atoms move together, by 4.27 and 2.20 Å, at 2.13 eV; one of 2.58 Å along a, at 2.18 eV. Those with no finished band include one in which 2 atoms move, by 5.60 and 5.15 Å, whose roughly relaxed middle lies at 3.08 eV.", "To the potential this lattice is squeezed, with a mean pressure of 6.0 GPa, which can shift its own values. PET-OMat learned the oxides and fluorides of Mn with a Hubbard U. PET-OMat takes no spins as input, and learned mostly from parallel ones.", "In the supercell the potential has 0.47 eV for the saddle that limits its own easiest path, and on the same structures, with no atom moved, a second potential, MACE-MPA-0, has 0.50 eV."]}, "run_times": {"this_property": ["PBEsol+U single point (28 atoms, 9 k-points, spin-polarised): 10 s on 4 vCPUs (Intel Xeon).", "HSE06 single point, 6 runs (spin-polarised): from 15 s (28 atoms, 9 k-points) to 3.6 min (113 atoms, 1 k-point, charged cell) on 16 vCPUs, summing to 12 min.", "r²SCAN+U single point (28 atoms, 9 k-points, spin-polarised): 13 s on 4 vCPUs (Intel Xeon).", "r²SCAN+U single point, 4 runs (113 atoms, 1 k-point, spin-polarised, charged cell): 24 to 35 s each on 16 vCPUs (AMD EPYC), summing to 1.9 min.", "The learned potential PET-OMat, relaxations and nudged elastic bands for an interstitial's hops, then single points of the smaller cell in MACE-MPA-0 (113 atoms, at least 15 paths, minima and saddles relaxed again with 225 atoms): 2.6 h on 16 vCPUs (AMD EPYC).", "The learned potential PET-OMat, finite-difference Hessian to precondition DFT's steps, 2 runs (113 atoms): 2.6 min each on 4 vCPUs (AMD EPYC).", "Together these used 45 vCPU-hours."]}}